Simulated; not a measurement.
{"formula": "BaB2O4", "space_group": "Pbcn", "property": "Bader charges", "method": {"name": "r²SCAN, with Bader's analysis of the density", "program": "our DFT code", "known_error": "In our tests on over 100 crystals, our DFT code's and VASP's mean charges of an element differed by 0.01 e in the median, and by about 0.3 e at most, in perchlorates, where our DFT code's match a calculation with all the electrons."}, "notes": ["Sites are numbered by element in the order of the structure's list, and are given only where an element's atoms differ by 0.05 e or more.", "A Bader charge is not an oxidation state: in a salt it's usually smaller, and in an alloy it also counts how the atoms share the space.", "Our own script averages the atoms' charges, and gives any maximum of the density on a bond between two like atoms of a non-metal or metalloid to those atoms.", "The remaining notes are on the crystal's structure and ground state.", "The gap in r²SCAN is typically 20 to 30% too narrow, by our tests."], "structure": {"cell": {"a": 12.502, "b": 4.415, "c": 7.155}, "sites": [["Ba", "4c", 0, 0.24, 0.25], ["B", "8d", 0.1964, 0.3296, 0.6181], ["O", "8d", 0.0962, 0.2404, 0.5898], ["O", "8d", 0.2143, 0.3559, 0.1369]], "relaxed_in": "r²SCAN", "starting_structure": "a guess, made by putting other elements into another crystal's structure, and relaxing or resizing it with learned potentials"}, "values": {"mean_charges_e": {"Ba": 1.67, "B": 2.42, "O": -1.63}, "charges_of_unlike_sites_e": {"O1": -1.6, "O2": -1.65}, "mean_basin_volumes_Å3": {"Ba": 24.5, "B": 1.7, "O": 17.7}}, "ground_state": {"method": "r²SCAN", "program": "our DFT code", "energy_above_hull_meV_per_atom": 18, "magnetic_order": "none"}, "notes_on_the_results": {"notes": ["The remaining notes are on the crystal's structure and ground state.", "The crystal lies 18 meV per atom above another structure of this formula, one from our own calculations in space group P2_1/c.", "Another structure of this formula, a measured one (COD 2015570) in space group R3c, lies 9 meV per atom below the crystal."]}, "run_times": {"this_property": ["Our DFT code, r²SCAN single point with Bader charges (28 atoms, 96 k-points): 16 s on 16 vCPUs (AMD EPYC)."]}}